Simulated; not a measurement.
{"formula": "Ca3Pt2", "space_group": "P-3m1", "property": "optical response and colour of a metal", "method": {"name": "r²SCAN", "program": "dft", "known_error": "In our tests on 21 metals, its reflectance near 633 nm missed the measured one by 4 percentage points in the median, but by 19 to 28 in copper, TiN and AuAl₂, and in an earlier test by 38 in VN."}, "notes": ["The spectrum is that of independent particles, without local fields or spin–orbit coupling. The free electrons' damping isn't calculated, but taken as 0.1 eV. The transitions between bands are smeared by 0.1 eV, and their lifetimes, which would smooth peaks and dips, are left out.", "A reflectance is a flat surface's at normal incidence, and the colour is that of its mirror reflection in daylight. They and ε are means over polarisations. The film is free-standing and has that mean ε, and the sunlight is AM1.5G. The sphere is far smaller than the wavelength, and a value for a range is a mean over photon energy. The dip is the lowest clear local minimum from 390 to 750 nm, and its place is only rough.", "The lowest plasmon is taken as the first energy at which ε₁ rises through zero with an ε₂ under 2, or under 5 if that zero is sharp. The strongest peak of energy loss can lie far higher. Over 8 eV ε₁ often grazes zero, so the plasmon can be many eV wide, and another zero could have counted. Its energy hasn't been tested against measurement."], "caution": "The crystal's structure or ground state is in some doubt; see the notes after the results.", "values": {"unscreened_plasma_energy_of_free_electrons_eV": 3.16, "least_unscreened_plasma_energy_over_polarisations_eV": 3.03, "polarisation_of_plasmon_and_onset": "along c", "lowest_plasmon_eV": 10.16, "interband_onset_eV": null, "reflectance_percent": {"450 nm": 37, "550 nm": 40, "633 nm": 40, "650 nm": 45}, "permittivity_at_633_nm": {"ε1": -0.98, "ε2": 6.5}, "dip_in_reflectance": {"wavelength_nm": 480, "reflectance_percent": 34}, "interband_ε2": {"0.5 eV": 27, "0.75 eV": 32, "1 eV": 41, "1.25 eV": 29, "1.5 eV": 17, "2 eV": 6.8, "3 eV": 13, "5 eV": 4.8}, "plasmonic_quality_−ε1/ε2_at_633_nm": 0.15, "colour_CIELAB": {"L*": 68, "a*": 0, "b*": 1, "C*": 1}, "sunlight_absorbed_by_an_opaque_piece_percent": 46, "daylight_through_a_10_nm_film_percent": 45, "width_of_hyperbolic_range_eV": 0.0, "absorption_of_a_small_sphere_in_water_um2_per_um3": {"400 to 700 nm": 23, "700 to 1350 nm": 7.0}, "mean_interband_ε2_from_800_to_2500_nm": 30}, "structure": {"cell": {"a": 4.898, "c": 6.015}, "sites": [["Ca", "1a", 0, 0, 0], ["Ca", "2d", "1/3", "2/3", 0.3337], ["Pt", "2d", "1/3", "2/3", 0.8356]], "relaxed_in": "r²SCAN", "starting_structure": "a calculated one from the Alexandria database"}, "ground_state": {"method": "r²SCAN", "program": "dft", "energy_above_hull_meV_per_atom": 41, "magnetic_order": "none"}, "notes_on_the_results": {"notes": ["The free electrons' plasma energy is 3.16 eV (3.0 across c and 3.4 along c). The plasmon is given for light polarised along c, where the crystal conducts best. That polarisation's ε₁ first rises through zero at 0.63 eV, but with an ε₂ of 29 that is too damped to count as a plasmon. The lowest zero that is sharp, or has little loss, is the plasmon at 10.16 eV.", "Up to 8 eV, the mean ε₂ of the transitions between bands has local peaks of 41 at 1.0 eV, 13 at 3.0 eV and 5.8 at 5.4 eV. For light polarised along c, the ε₂ of the transitions between bands is already over 1 at 0.3 eV, the lowest energy that is looked at, so no onset is given. A clear window, in which it stays under 1 just above the plasmon, is looked for only where the plasmon lies under 5 eV.", "At 633 nm, by axis, ε is −2.5 + 6.6i across c and 2.1 + 6.3i along c. Depending on the polarisation, it reflects 46% across c and 29% along c, a contrast of 16 points by the unrounded values.", "Between 0.5 and 5 eV, a small sphere of it in water absorbs with its most prominent peak at 3.96 eV, where its cross-section for each volume is 83 μm² per μm³ and ε is −2.0 + 4.4i for the polarisation that absorbs most. The sphere's plasmon needs ε₁ near −3.5 and a small ε₂.", "From 6.25 eV to 6.60 eV, ε₁ is negative for one polarisation and positive for another, and that is the widest of several such stretches. But to count as hyperbolic it has to be larger in size than ε₂ in both, and no such range is 0.05 eV wide. Within that stretch it comes nearest at 6.34 eV, where ε is 0.23 + 4.0i across c and −0.25 + 4.1i along c.", "The remaining notes are on the crystal's structure and ground state.", "The crystal lies 41 meV per atom above another structure of this formula, one from the Materials Project in space group R-3."]}, "run_times": {"this_property": ["r²SCAN single point with independent-particle optics (5 atoms, 525 k-points, 96 bands, k·p interpolation between the k-points): 28 s on 4 vCPUs (Intel Xeon)."]}}